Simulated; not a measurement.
{"formula": "AgMn(SO4)2", "space_group": "C2/m", "property": "magnetic ground state among collinear orders", "method": {"name": "r²SCAN+U (U = 1.7 eV on Mn)", "program": "dft", "known_error": "On oxides and halides with a U in our tests, it told rightly whether a magnet has a net moment or is an antiferromagnet in 158 of 184, missed measured ordered moments by 0.3 μB on average, and gave an order to 10 of 11 that really have none. Its competing phases and elements may have used one too. Put on one zero, their energies agreed within 0.13 meV per atom in nine of ten, but about one magnetic run in fifty ended in another state."}, "notes": ["The moments are spins alone, and a site's is that within a sphere whose radius is about 0.4 of its atom's shortest bond.", "In our tests on oxides, the gap in r²SCAN with a U missed measured ones by 0.5 eV on average, and was about as often too wide as too narrow."], "caution": "Some of these results are doubtful; see the notes after them.", "structure": {"cell": {"a": 7.856, "b": 5.299, "c": 7.243, "beta": 93.5}, "sites": [["Ag", "2a", 0, 0, 0], ["Mn", "2c", 0, 0, 0.5], ["S", "4i", 0.3628, 0, 0.7221], ["O", "4i", 0.2381, 0, 0.5562], ["O", "4i", 0.2833, 0, 0.8966], ["O", "8j", 0.029, 0.2715, 0.2945]], "relaxed_in": "r²SCAN+U (U = 1.7 eV on Mn)", "starting_structure": "a calculated one, made by putting other elements into a structure from the Materials Project or the Crystallography Open Database and relaxing it with the learned potential PET-OMat"}, "values": {"magnetic_order": "antiferromagnetic", "kind_of_order_is_decided_in_this_method": true, "net_moment_μB_per_formula_unit": 0.0, "site_moments_μB": {"Mn": [3.41, -3.41]}, "list_of_orders": [{"order": "the ground state's order (spins opposed in half of the Mn–Mn pairs at 4.74 Å and all at 7.24 Å)", "energy_meV_per_magnetic_atom": -3.4}, {"order": "spins opposed in half of the Mn–Mn pairs at 4.74 Å and none at 7.24 Å", "energy_meV_per_magnetic_atom": -3.0}, {"order": "parallel spins", "energy_meV_per_magnetic_atom": 0}, {"order": "spins opposed in none of the Mn–Mn pairs at 4.74 Å and all at 7.24 Å", "energy_meV_per_magnetic_atom": 0.0}, {"order": "spins opposed in all of the Mn–Mn pairs at 4.74 Å and all at 7.24 Å", "energy_meV_per_magnetic_atom": 3.7}]}, "ground_state": {"method": "r²SCAN+U", "program": "dft", "energy_above_hull_meV_per_atom": 0}, "notes_on_the_results": {"notes": ["By their coarse meshes of k-points, the list's energies can be several meV off.", "Spins are opposed in half of the Mn–Mn pairs at 4.74 Å and in all at 5.30 Å. The spins form alternating (1 1 −1) layers, 3.8 Å apart.", "This is the lowest state found from six collinear starts. The list's distances and energies, per Mn, are from rougher runs with fewer k-points, on the structure relaxed from parallel spins. With the full k-points, and relaxed only where that promised a gain, this state lies 3.4 meV per Mn below parallel spins. Relaxing this order promised next to no gain, so its structure is the one to which the parallel start relaxed. The list leaves out further states, from +3.8 up.", "The electrons with a U may settle in several states, and this is the lowest that a search found in this cell."]}}